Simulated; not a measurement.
{"formula": "AgCdCl4", "space_group": "P2_1/c", "property": "Bader charges", "method": {"name": "r²SCAN+rVV10, with Bader's analysis of the density", "program": "our DFT code", "known_error": "In our tests on over 100 crystals, our DFT code's and VASP's mean charges of an element differed by 0.01 e in the median, and by about 0.3 e at most, in perchlorates, where our DFT code's match a calculation with all the electrons."}, "notes": ["A Bader charge is not an oxidation state: in a salt it's usually smaller, and in an alloy it also counts how the atoms share the space.", "Our own script averages the atoms' charges, and gives any maximum of the density on a bond between two like atoms of a non-metal or metalloid to those atoms.", "The remaining notes are on the crystal's structure and ground state.", "Without a U, the gap in r²SCAN+rVV10 of a compound with moments on an open d shell can be several times too narrow.", "r²SCAN+rVV10 can choose the wrong magnetic order, or give one to a crystal that really has none."], "structure": {"cell": {"a": 6.466, "b": 3.884, "c": 12.987, "beta": 118.08}, "sites": [["Ag", "2a", 0, 0, 0], ["Cd", "2d", 0.5, 0, 0.5], ["Cl", "4e", 0.2028, 0.0036, 0.8773], ["Cl", "4e", 0.2954, 0.5803, 0.1285]], "relaxed_in": "r²SCAN+rVV10", "starting_structure": "a calculated one from the Alexandria database"}, "values": {"mean_charges_e": {"Ag": 0.84, "Cd": 1.21, "Cl": -0.51}, "mean_basin_volumes_Å3": {"Ag": 16.7, "Cd": 16.0, "Cl": 27.8}}, "ground_state": {"method": "r²SCAN+rVV10", "program": "our DFT code", "energy_above_hull_meV_per_atom": 17, "magnetic_order": "antiferromagnetic"}, "run_times": {"this_property": ["Our DFT code, r²SCAN+rVV10 single point with Bader charges (24 atoms, 84 k-points, spin-polarised): 46 s on 16 vCPUs (Intel Xeon)."]}}